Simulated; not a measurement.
{"formula": "PtCu4Zn5", "space_group": "P4/mmm", "property": "plasma frequency and Fermi velocity", "method": {"name": "r²SCAN", "program": "The DFT code and BoltzTraP2 26.3.1", "known_error": "In our tests on 28 metals, its plasma frequencies missed the measured ones by 13% in the median and were mostly too high, most of all in the magnets Fe and FeSn, at 1.7 and 2.6 times the measured."}, "notes": ["BoltzTraP2 interpolated the bands from 972 irreducible k-points. The sums over the Fermi surface are at 300 K, without spin–orbit coupling. The plasma frequency is Drude's, unscreened. All electrons are taken to have one mean free path λ, which isn't calculated. Correlations that make electrons heavier are left out."], "values": {"plasma_frequency_eV": 7.68, "rms_fermi_velocity_1e5_m_per_s": 11.2, "resistivity_times_mean_free_path_1e-16_ohm_m2": 9.81, "lowest_plasma_frequency_eV": 7.33, "highest_plasma_frequency_eV": 7.85, "resistivity_times_mean_free_path_along_best_axis_1e-16_ohm_m2": 9.14, "resistivity_times_mean_free_path_along_worst_axis_1e-16_ohm_m2": 11.5}, "structure": {"cell": {"a": 2.911, "c": 15.083}, "sites": [["Pt", "1a", 0, 0, 0], ["Cu", "2g", 0, 0, 0.2092], ["Cu", "2g", 0, 0, 0.4029], ["Zn", "1d", 0.5, 0.5, 0.5], ["Zn", "2h", 0.5, 0.5, 0.1103], ["Zn", "2h", 0.5, 0.5, 0.3054]], "relaxed_in": "r²SCAN", "starting_structure": "a calculated one from the Alexandria database"}, "ground_state": {"method": "r²SCAN", "program": "dft", "energy_above_hull_meV_per_atom": 26, "magnetic_order": "none"}, "notes_on_the_results": {"notes": ["The plasma frequency is 7.85 eV in the ab plane and 7.33 along c, with a root mean square of 7.68. On their own k-mesh, these sums have 0.23 states per eV and atom at the Fermi level.", "The resistivity times λ is 9.14 × 10⁻¹⁶ Ω m² in the ab plane and 11.5 along c, with a harmonic mean of 9.81."]}, "run_times": {"this_property": ["r²SCAN single point with band energies (10 atoms, 392 k-points, bands at 77 k-points): 22 s on 4 vCPUs (AMD EPYC).", "r²SCAN single point with band energies, 6 runs (10 atoms, 392 k-points): from 9 s (bands at 156 k-points) to 31 s (bands at 972 k-points) on 16 vCPUs (AMD EPYC), summing to 1.8 min.", "BoltzTraP2, band interpolation and Boltzmann transport, 4 runs (10 atoms, 9 bands): from 12 s (156 irreducible k-points) to 24 s (972 irreducible k-points) on 4 vCPUs (AMD EPYC), summing to 68 s.", "Together these used 35 vCPU-minutes."]}}